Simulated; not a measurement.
{"formula": "NiZr2S4", "space_group": "Cm", "property": "effective masses", "method": {"name": "r²SCAN without spin–orbit coupling or phonons, as the bare bands' conductivity masses, averaged over each edge's carriers at 300 K", "program": "The DFT code and BoltzTraP2 26.3.1", "known_error": "We have no test on the edges of a gap that may lie between d levels, whose masses depend strongly on the functional."}, "notes": ["A carrier's mass is the harmonic mean over directions.", "The distance to the next band is the least at one k-point, among the states within 0.1 eV of the edge."], "caution": "Some of these results are doubtful; see the notes after them.", "values": {"electron_mass_mₑ": 0.85, "electron_masses_by_direction_mₑ": {"at 2° from a": 0.74, "at 2° from the normal to the ab plane": 0.83, "along b": 1.1}, "electron_density_of_states_mass_mₑ": 2.4, "effective_density_of_conduction_states_at_300_K_per_cm3": 9.1e+19, "conduction_bottom_at": "Γ", "distance_to_the_next_conduction_band_eV": 0.36, "hole_mass_mₑ": 0.5, "hole_masses_by_direction_mₑ": {"at 16° from [10−1]": 0.37, "along b": 0.39, "at 27° from [101]": 1.3}, "hole_density_of_states_mass_mₑ": 0.52, "effective_density_of_valence_states_at_300_K_per_cm3": 9.5e+18, "valence_top_at": "Γ", "distance_to_the_next_valence_band_eV": 0.15}, "structure": {"cell": {"a": 13.239, "b": 3.687, "c": 6.316, "beta": 118.49}, "sites": [["Ni", "2a", 0, 0, 0], ["Zr", "2a", 0.1767, 0, 0.8499], ["Zr", "2a", 0.6725, 0, 0.3342], ["S", "2a", 0.0494, 0, 0.3883], ["S", "2a", 0.3019, 0, 0.3035], ["S", "2a", 0.5443, 0, 0.8753], ["S", "2a", 0.8029, 0, 0.807]], "relaxed_in": "r²SCAN", "starting_structure": "a calculated one from the Materials Project"}, "ground_state": {"method": "r²SCAN", "program": "dft", "energy_above_hull_meV_per_atom": 0, "magnetic_order": "none"}, "notes_on_the_results": {"notes": ["The gap of these bands, 0.18 eV, is well under HSE06's with spin–orbit coupling, 0.75, but HSE06 can overstate the gaps of such compounds, so either may be the nearer.", "The remaining notes are on the crystal's structure and ground state.", "In r²SCAN, a gap as narrow as this crystal's is often half the real one, or less."]}, "run_times": {"this_property": ["r²SCAN single point with band energies (7 atoms, 200 k-points, bands at 112 k-points): 30 s on 4 vCPUs (AMD EPYC).", "r²SCAN single point with band energies, 4 runs (7 atoms, 200 k-points): from 11 s (bands at 320 k-points) to 19 s (bands at 295 k-points) on 16 vCPUs (AMD EPYC), summing to 58 s.", "BoltzTraP2, band interpolation and Boltzmann transport (7 atoms, 5 bands, 638 irreducible k-points): 8 s on 4 vCPUs (Intel Xeon).", "Together these used 18 vCPU-minutes."]}}